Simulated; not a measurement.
{"formula": "CaSc2Cu3", "space_group": "P4/mmm", "property": "plasma frequency and Fermi velocity", "method": {"name": "r²SCAN", "program": "The DFT code and BoltzTraP2 26.3.1", "known_error": "In our tests on 28 metals, its plasma frequencies missed the measured ones by 13% in the median and were mostly too high, most of all in the magnets Fe and FeSn, at 1.7 and 2.6 times the measured."}, "notes": ["BoltzTraP2 interpolated the bands from 192 irreducible k-points. The sums over the Fermi surface are at 300 K, without spin–orbit coupling. The plasma frequency is Drude's, unscreened. All electrons are taken to have one mean free path λ, which isn't calculated. Correlations that make electrons heavier are left out."], "structure": {"cell": {"a": 3.333, "c": 9.972}, "sites": [["Ca", "1a", 0, 0, 0], ["Sc", "2g", 0, 0, 0.3415], ["Cu", "1d", 0.5, 0.5, 0.5], ["Cu", "2h", 0.5, 0.5, 0.2058]], "relaxed_in": "r²SCAN", "starting_structure": "a calculated one from the Alexandria database"}, "values": {"plasma_frequency_eV": 4.64, "rms_fermi_velocity_1e5_m_per_s": 4.8, "resistivity_times_mean_free_path_1e-16_ohm_m2": 11.8, "lowest_plasma_frequency_eV": 2.81, "highest_plasma_frequency_eV": 5.32, "resistivity_times_mean_free_path_along_best_axis_1e-16_ohm_m2": 9.44, "resistivity_times_mean_free_path_along_worst_axis_1e-16_ohm_m2": 24.1}, "ground_state": {"method": "r²SCAN", "program": "dft", "energy_above_hull_meV_per_atom": 37, "magnetic_order": "none"}, "notes_on_the_results": {"notes": ["The plasma frequency is 5.32 eV in the ab plane and 2.81 along c, with a root mean square of 4.64. On their own k-mesh, these sums have 0.66 states per eV and atom at the Fermi level.", "The resistivity times λ is 9.44 × 10⁻¹⁶ Ω m² in the ab plane and 24.1 along c, with a harmonic mean of 11.8."]}, "run_times": {"this_property": ["r²SCAN single point with band energies, 3 runs (6 atoms, 392 k-points): from 12 s (bands at 84 k-points) to 24 s (bands at 320 k-points) on 4 vCPUs (AMD EPYC), summing to 54 s.", "BoltzTraP2, band interpolation and Boltzmann transport, 2 runs (6 atoms, 6 bands): 6 s (84 irreducible k-points) and 6 s (192 irreducible k-points) on 4 vCPUs (Intel Xeon).", "Together these used 4.4 vCPU-minutes."]}}